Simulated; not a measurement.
{"title": "Diffusion of Co through CsCl-type RuSi, by Ru vacancies", "series": ["Co in silicides, on a metal's site", "Guests in CsCl-type RuSi, on the Ru site"], "method": "Plane-wave PAW DFT in our DFT code, in a neutral periodic cell of the ideal crystal, of fixed size, at 0 K, with no zero-point energy or spin–orbit coupling. The learned potential PET-OMat-S 1.0 proposed starting structures, and gives none of the values. r²SCAN relaxed them with quicker settings: a 2×2×2 k-mesh, a smearing of 0.2 eV, coarser grids, larger cores for a host's late metals, and plane waves that fade out around 390 eV. r²SCAN's energies are single points at those structures, on a 6×6×6 mesh (interpolated from a coarser one) with that cutoff at 510 eV and a search for lower electronic and magnetic states, and are extrapolated from a smearing of 0.1 eV to none. PBEsol, RPBE and optB86b-vdW gave single points on the coarse mesh, with spin only where r²SCAN has moments and with those structures stretched to each one's own lattice, and take r²SCAN's correction for the mesh.", "search": "The potential found 5 forms and tried 29 paths between them. r²SCAN then made 6 relaxations, screened the saddles that could matter by single points, and made 3 climbing-image elastic bands, from bent starts. No saddle's vibrations were calculated. The search allows one vacancy, within 5.3 Å of the guest, and at most one host atom on a wrong site, so it leaves out clusters of vacancies. This is diffusion through the perfect lattice, while in a real film grain boundaries are often much faster.", "definitions": "The migration barrier is the highest saddle of the lowest path found on which the guest can travel without end, over the defect's lowest form. The pair has to travel as a whole, so the vacancy must also get round the guest, or leave it and come back. A binding energy is positive where the two attract. The activation energies are the highest saddle over the lone guest on its site, with and without the cost of making the vacancy, and hold at low temperature while few guests are paired. But where a vacancy costs less than the binding energy, most guests on these sites are paired in equilibrium, so the one with equilibrium vacancies counts from the pair, and equals the migration barrier. Clusters aren't allowed for. A guest that prefers another sort of site has to pay that difference too. A removed host atom goes to a reservoir at either of two limits. Each is where the host meets that pure element (hexagonal close-packed Ru; diamond-cubic Si) or, if that comes first, where the other element's vacancies cost nothing. Each method has its own limits, which are named as in r²SCAN. These are outer bounds, which ignore antisites, the host's other compounds and any that the guest would form. A relaxation volume is by how much the defect would swell a free crystal, and directions are on the conventional cell's three axes.", "known_errors": "Against measurements, the main method's activation energies with equilibrium vacancies, taken at a pure element's chemical potential or midway between the two and not at these records' narrower limits, were 51% off on average (2.25 eV, and at worst 101% too high, for Mo in MoSi₂) for 10 cases in TiC, ZrC, NbC, NiAl, MoSi₂, TiSi₂, CoSi₂ and TiN, and 9 were too high. That misses our mark for the values. The other functionals erred alike. The cell's size and the search's limits explain a part. The rest, which wasn't tested, is probably that real samples are off stoichiometry, and diffuse by clusters of defects or along boundaries. So diffusion in a real film may be many decades faster. The barrier wasn't checked apart from the other terms. In tests, a final mesh 1.6 times as dense moved 9 barriers by 0.01 eV on average (0.4% of their size, and 0.03 eV at most), and 21 vacancies' formation energies by 0.03 eV on average (1.4% of their size, and 0.13 eV at most). Cells of twice the size moved 14 barriers by 0.09 eV on average (3.0% of their size, and 0.39 eV at most), and 12 vacancies' formation energies by 0.07 eV on average (2.3% of their size, and 0.29 eV at most). VASP in our DFT code's place moved 7 barriers by 0.01 eV on average (0.3% of their size, and 0.02 eV at most), and 4 vacancies' formation energies by 0.01 eV on average (0.3% of their size, and 0.02 eV at most). The search can miss a lower path or form. Of 53 routes that a test searched again, twice as hard and with other potentials, 4 ended with a saddle or a resting form over 0.1 eV lower, and 2 with one that much higher, by up to 23% of the barrier. Binding energies are less sure in proportion. The denser mesh moved 7 of them by 0.03 eV on average (9% of their size, and 0.06 eV at most), and the larger cells moved 10 by 0.04 eV (10%, and 0.14 eV at most).", "doubts": ["Some of these results are doubtful; see the notes after them."], "host": {"name": "CsCl-type RuSi", "structure": "CsCl type", "space_group": "Pm-3m (221)", "r²SCAN lattice constants, Å": [2.914, 2.914, 2.914], "r²SCAN bulk modulus, GPa": 279, "supercell": "108 sites, at least 12.36 Å from their images", "formation energy, eV per atom": {"r²SCAN": -0.65, "PBEsol": -0.71, "RPBE": -0.6, "optB86b-vdW": -0.59}, "r²SCAN mean Bader charges, e": {"Ru": -0.78, "Si": 0.78}, "r²SCAN chemical potentials, in eV from the pure elements'": {"Si-rich": {"Ru": -1.3, "Si": 0.0}}}, "values": {"migration barrier, eV": {"r²SCAN": 3.88, "PBEsol": 3.82, "RPBE": 3.46, "optB86b-vdW": 3.6}, "vacancy's formation energy, eV": {"against pure Ru": {"r²SCAN": 1.98, "PBEsol": 2.03, "RPBE": 1.86, "optB86b-vdW": 1.89}, "Ru-rich (where Si vacancies cost nothing)": {"PBEsol": 1.52, "RPBE": 1.13, "optB86b-vdW": 1.31}, "Si-rich": {"r²SCAN": 0.68, "PBEsol": 0.6, "RPBE": 0.66, "optB86b-vdW": 0.71}}, "activation energy with equilibrium vacancies, eV": {"Ru-rich (where Si vacancies cost nothing)": {"r²SCAN": 4.65, "PBEsol": 5.11, "RPBE": 4.41, "optB86b-vdW": 4.7}, "Si-rich": {"r²SCAN": 4.38, "PBEsol": 4.19, "RPBE": 3.94, "optB86b-vdW": 4.1}}, "binding energy of the lowest pair, eV": {"r²SCAN": 0.18, "PBEsol": 0.23, "RPBE": 0.19, "optB86b-vdW": 0.21}, "activation energy at a fixed concentration of vacancies, eV": {"r²SCAN": 3.7, "PBEsol": 3.59, "RPBE": 3.28, "optB86b-vdW": 3.39}, "r²SCAN binding energy of a pair 5.05 Å apart, partly with the quicker settings, eV": -0.08, "the path's highest hop that moves the guest": {"in which": "the guest moves 2.95 Å", "its top over the lowest pair, eV": {"r²SCAN": 3.02, "PBEsol": 2.99, "RPBE": 2.68, "optB86b-vdW": 2.76}}, "directions": "That barrier is for travel in all three dimensions."}, "rates": {"about": "Each is log₁₀ of a rate in s⁻¹, as ν exp(−E/kT) with that functional's energy. ν is 4.5 THz, the frequency in a sine-shaped well of the limiting hop's r²SCAN height, length and mass. That leaves out the entropy and the number of equivalent hops, which can add two or more decades, and an error of 0.1 eV is 0.75 decades at 400 °C.", "one pair's passages over the highest saddle": {"100 °C": {"r²SCAN": -39.8, "PBEsol": -38.9, "RPBE": -34.1, "optB86b-vdW": -36.0}, "400 °C": {"r²SCAN": -16.4, "PBEsol": -15.9, "RPBE": -13.3, "optB86b-vdW": -14.3}, "800 °C": {"r²SCAN": -5.6, "PBEsol": -5.3, "RPBE": -3.6, "optB86b-vdW": -4.2}}}, "the lowest form, in r²SCAN": {"form": "The guest is on a site of Ru, 0.02 Å from its centre. Empty site: Ru (2.9 Å from the guest).", "guest's nearest atoms' distances, Å": {"Si": [2.44, 2.44, 2.44, 2.44, 2.49, 2.49, 2.49, 2.49], "Ru": [2.86, 2.87, 2.87, 2.87, 2.87]}, "guest's Bader charge, e": -0.42, "guest's Bader volume, Å³": 11.6, "guest's moment, μB": 0.0, "relaxation volume, Å³": -9.0, "atoms around the guest (x y z from it, Å)": "Si -1.35 1.35 1.52; Si -1.35 -1.36 1.52; Si 1.36 1.35 1.52; Si 1.36 -1.36 1.52; Si -1.44 1.44 -1.42; Si 1.45 1.44 -1.42; Si -1.44 -1.45 -1.42; Si 1.45 -1.45 -1.42; Ru 0.00 0.00 -2.86; Ru 0.00 2.87 0.02; Ru -2.87 0.00 0.02; Ru 2.87 0.00 0.02; Ru 0.00 -2.87 0.02"}, "the highest saddle, in r²SCAN": {"on a hop in which": "an atom of Ru moves 2.89 Å", "that atom's nearest atoms' distances, Å": {"Si": [2.2, 2.2, 2.36, 2.37]}, "guest's nearest atoms' distances, Å": {"Si": [2.39, 2.39, 2.45, 2.45, 2.46, 2.47, 2.5, 2.5], "Ru": [2.79, 2.85, 2.86, 2.86, 3.02]}, "guest's Bader charge, e": -0.4, "guest's Bader volume, Å³": 11.4, "guest's moment, μB": 0.63, "relaxation volume, Å³": -1.0, "atoms around the guest (x y z from it, Å)": "Si -1.40 1.43 -1.30; Si -1.40 -1.44 -1.30; Si 1.50 1.42 -1.31; Si 1.50 -1.42 -1.31; Si 1.46 1.34 1.46; Si 1.46 -1.35 1.46; Si -1.32 1.35 1.63; Si -1.33 -1.36 1.63; Ru 0.06 0.00 -2.79; Ru -2.85 0.00 0.15; Ru 0.06 2.86 0.17; Ru 0.06 -2.86 0.17; Ru 3.02 0.00 0.06"}, "path": {"about": "Energies here are r²SCAN's with the quicker settings, over form A, which is the lowest with the final ones. These hops can be repeated without end, and each round advances the guest by 1.68 Å along [1 1 -1] on average.", "forms": {"A": {"energy, eV": 0.0, "form": "The guest is on a site of Ru, 0.02 Å from its centre. Empty site: Ru (2.9 Å from the guest)."}, "B": {"energy, eV": 0.21, "form": "The guest is on a site of Ru, 0.0 Å from its centre. Empty site: Ru (4.1 Å from the guest)."}}, "hops": [{"from": "A", "to": "B", "in which": "an atom of Ru moves 2.89 Å", "top, eV": 3.57}, {"from": "B", "to": "A", "in which": "an atom of Ru moves 2.89 Å", "top, eV": 3.57}, {"from": "A", "to": "A", "in which": "the guest moves 2.95 Å", "top, eV": 2.87}]}, "notes_on_the_results": {"doubts": ["A host atom's hop limits the path, and atoms can take wrong sites well under its top. Cycles with two host atoms on wrong sites weren't tried, so the barrier is an upper bound."]}, "run_times": ["r²SCAN relaxation of the perfect supercell, in our DFT code (108 atoms): 90 s on 16 vCPUs (Intel Xeon).", "r²SCAN single points at the full cutoff, on the fine mesh with a search for lower electronic states, and on the coarse mesh, in our DFT code, 6 runs (107 to 108 atoms): 32 to 50 s each on one H100.", "single points in PBEsol, RPBE, optB86b-vdW, in our DFT code, 4 runs (107 to 108 atoms): 10 to 53 s each on one H100.", "relaxations of a reference crystal or molecule in each functional, in our DFT code, 8 runs (2 to 8 atoms): 6 to 29 s each on 8 vCPUs (AMD EPYC).", "a search for forms and paths with the learned potential PET-OMat-S 1.0, which only proposes structures (107 atoms): 319 s on 8 vCPUs (AMD EPYC).", "a stretch of the search for the lowest path, which is many r²SCAN relaxations and elastic bands, in our DFT code (107 atoms): 155 s on one H100.", "a search for single sites' forms with the learned potential PET-OMat-S 1.0, which only proposes structures, 2 runs (107 to 108 atoms): 44 to 286 s each on 4 vCPUs (Intel Xeon).", "r²SCAN relaxations of one site, in our DFT code, 2 runs (107 to 108 atoms): 37 to 212 s each on 8 vCPUs (AMD EPYC, AMD EPYC 9755)."]}